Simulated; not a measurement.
{"step": "Mo(C6H6)* → Mo* + C6H6*", "abbreviations": {"C6H6": "benzene, C6H6"}, "face": "tetragonal MoSi₂(110)", "about": "Part of a network of reactions for the thermal atomic layer deposition of MoSi2 on itself. The slab was cut from the crystal at rev-vdW-DF2's lattice (a = 3.215, c = 7.867 Å), and is 6.8 Å thick, with its lowest 50% of atoms held and Mo and Si outermost. In rev-vdW-DF2 its surface energy is 8% above that of the lowest face that was tried, (112), at chemical potentials midway between those of the film's equilibria with its two neighbouring solids. In rev-vdW-DF2's tests of this slab with Cl, CO and an adatom, a finer k-mesh than the energies' moved an energy of adsorption by up to 0.005 eV (0.2%), a wider cell (where the site was the same) by 0.007 eV (0.3%), and more held layers by 0.04 eV (2.1%), where the percentages are of those energies' mean size. The film is taken to be this form of the crystal, though it may grow in another, or be amorphous.", "method": "Plane-wave PAW DFT in our DFT code. rev-vdW-DF2 made the structures and vibrations, from starts that learned potentials proposed, and r²SCAN+rVV10, optB88-vdW and RPBE are single points on those structures. optB88-vdW is close kin to rev-vdW-DF2, so their agreement shows little, and RPBE has no dispersion, so it binds large fragments too weakly. A star marks what is adsorbed. Each fragment is alone in its cell on a clean face, where a film that grows is crowded and rough. Energies are electronic, with no zero-point energy unless they say so. The slab is Mo28Si56, with its lowest 42 atoms held, in a cell of 1.25 nm² by 25 Å, with a dipole correction. Its k-mesh is 2×2 shifted for structures and 3×3 for energies, which are extrapolated from a Gaussian smearing of 0.2 eV. Each energy had a search for lower electronic states. rev-vdW-DF2's also tested for a magnet, and the other methods have spin only where it found one. Wavenumbers are with the slab held still, so by the reduced mass the stretch of a bond to one of its atoms is too low, by up to about half where that atom is much the lighter. Reactants and products are each at their lowest found, and apart, from runs that aren't among those timed here. Atoms count as bonded within 1.22 times the sum of their covalent radii plus 0.1 Å, and hollows of different stacking aren't told apart.", "search": "The learned potential PET-MAD began 32 scans, and refined the lowest, which it also tried at 24 other places. Another learned potential climbed from 32 copies of the lowest tops. DFT tried 3 of the lowest paths, and a lower one may exist. Moves between sites and conformers are taken to be faster than the step. One calculator jumped between all these structures, which is the likely cause of any warning on its trajectory's energy.", "known_errors": ["Against 15 barriers of small molecules on Ru, Rh, Ir and NiAl, derived from measurements (three are those of functionals that match molecular beams, one of them RPBE), the mean absolute error was 0.41 eV (46% of the mean size) in rev-vdW-DF2, 0.50 (55%) in r²SCAN+rVV10, 0.35 (39%) in optB88-vdW and 0.16 (18%) in RPBE. On average rev-vdW-DF2 put the 7 from the gas 0.56 eV (77%) too low, the 5 splittings on the surface 0.29 eV (31%) too low and the 3 recombinations 0.28 eV (22%) too high. In rev-vdW-DF2, 29 differences between them of over 0.2 eV (0.87 on average) were 58% off, and 86% had the right sign. So rev-vdW-DF2 missed our pass mark (0.2 eV and 25%, with differences under 50% off and 85% right in sign). RPBE met it. Trends between faces are barely tested. No measured case had a halogen, a precursor or a large ligand, or was on Mo or a silicide.", "In all 26 whole reactions that were checked against tabulated enthalpies (of metal halides, carbonyls and RuO₄), all four methods put the way from the gaseous precursor to the film too far uphill, by a mean 1.6 to 1.9 eV a molecule (47% to 57% of the mean size). Their spread doesn't show this error, and how it's shared among the steps is unknown.", "A random 162 steps were searched again on PET-MAD alone, about three times as hard and from another seed. In rev-vdW-DF2 its top was over 0.1 eV lower (about 14% of a typical barrier) in 24, and that much higher in 11. Only 10 of the lower ones were converged saddles that lead to the products, and those were at most 0.5 eV lower.", "As a test of the program alone, VASP made r²SCAN+rVV10 single points on the same structures for 1099 steps of smaller fragments without spin. Its barriers differed from our DFT code's by a mean 0.004 eV (0.6% of their mean size), and by at most 0.03."], "outcome": "The top is a saddle that was converged on DFT's forces, with a negative curvature along its mode. DFT relaxations from its two sides gave the structures before and after it. Those could stop at 0.05 eV/Å, so either may be a shelf and no true minimum.", "top_above_the_reactants_eV": {"r²SCAN+rVV10": 2.14, "optB88-vdW": 1.82, "RPBE": 2.01}, "reaction_energy_eV": {"rev-vdW-DF2": 1.71, "r²SCAN+rVV10": 1.92, "optB88-vdW": 1.56, "RPBE": 1.77, "range": "0.36 eV, 21% of their mean size (0.36 eV without RPBE)", "signs": "agree"}, "rates": {"about": "By transition-state theory, at kT/h over the highest in free energy of the top and the two sides, with no tunnelling, diffusion or count of equivalent paths. Where two fragments meet, a constant is per site, and is to be multiplied by both coverages. The adsorbate's atoms vibrate harmonically on a rigid slab, with imaginary modes and those under 50 cm⁻¹ raised to that, which understates the entropy of what is loosely bound.", "°C": [200, 300, 400], "forward": {"rev-vdW-DF2_zero_point_change_to_the_top_eV": -0.01, "rev-vdW-DF2_prefactor_over_the_top_at_300_°C_per_s": "2.7e+13", "log10_rate_constant_per_s": {"rev-vdW-DF2": [-7.6, -3.9, -1.3], "r²SCAN+rVV10": [-9.4, -5.3, -2.5], "optB88-vdW": [-5.9, -2.5, -0.1], "RPBE": [-8.0, -4.2, -1.5], "range": [3.5, 2.8, 2.4], "range_without_RPBE": [3.5, 2.8, 2.4]}}, "backward": {"rev-vdW-DF2_zero_point_change_to_the_top_eV": -0.01, "rev-vdW-DF2_prefactor_over_the_top_at_300_°C_per_s": "3.8e+12", "log10_rate_constant_per_s": {"rev-vdW-DF2": [9.8, 10.3, 10.7], "r²SCAN+rVV10": [10.3, 10.7, 11.0], "optB88-vdW": [9.9, 10.4, 10.7], "RPBE": [10.1, 10.6, 10.9], "range": [0.5, 0.4, 0.3], "range_without_RPBE": [0.5, 0.4, 0.3]}}}, "in_rev-vdW-DF2": {"apart": {"Mo(C6H6)*": "Mo to 1 Mo and 3 Si", "Mo*": "Mo to 2 Mo and 2 Si", "C6H6*": "no bond to the slab"}, "along_the_path": {"before": {"parting_Mo1–C10_Å": 2.33, "bonded": "Mo to 1 Mo and 3 Si"}, "top": {"eV_against_the_top_on_the_structures_mesh": 0.0, "parting_Mo1–C10_Å": 4.32, "bonded": "Mo to 2 Mo and 2 Si"}, "after": {"eV_against_the_top_on_the_structures_mesh": -0.22, "parting_Mo1–C10_Å": 4.81, "bonded": "Mo to 2 Mo and 2 Si"}}, "at_the_top": {"bonds_to_the_slab_Å": {"Mo1–Si(s)": [2.3, 2.31], "Mo1–Mo(s)": [2.73, 2.74]}, "own_bonds_Å": {"C2–C4": 1.4, "C4–C6": 1.4, "C6–C8": 1.39, "C8–C10": 1.4, "C2–C12": 1.41, "C10–C12": 1.39}, "bader_charge_e": -0.34, "bader_charges_e": {"Mo1": -0.28, "C2": -0.1, "C4": -0.04, "C6": -0.02, "C8": -0.02, "C10": -0.02, "C12": -0.03}, "work_function_eV": {"clean": 4.45, "with_it": 3.85}, "d_band_centre_of_the_bonded_atoms_when_clean_eV": -0.11, "largest_move_of_a_slab_atom_Å": 0.26, "wavenumbers_cm-1": "54i 5i 34 52 73 105 136 171 239 396 402 595 596 674 686 814 829 934 942 968 977 997 1023 1027 1136 1155 1159 1332 1345 1453 1456 1560 1571 3064 3070 3075 3084 3086 3094", "structure_Å": "Mo1 0.00 0.00 1.64; C2 -5.67 2.58 2.74; H3 -6.31 3.43 2.54; C4 -6.22 1.29 2.89; H5 -7.29 1.15 2.73; C6 -5.42 0.23 3.33; H7 -5.85 -0.76 3.44; C8 -4.07 0.44 3.61; H9 -3.45 -0.39 3.95; C10 -3.51 1.72 3.46; H11 -2.46 1.89 3.68; C12 -4.30 2.78 3.03; H13 -3.88 3.78 2.93; Si(s) -0.48 1.53 -0.02; Si(s) 0.47 -1.46 -0.07; Mo(s) -2.04 -0.70 -0.03; Mo(s) 2.04 0.76 -0.03"}}, "run_times": ["a search for a fragment's poses with the learned potential PET-MAD (97 atoms): 821 s on 16 vCPUs (Intel Xeon).", "a search for a step's saddles with the learned potential PET-MAD (97 atoms): 2,996 s on 16 vCPUs (Intel Xeon).", "rev-vdW-DF2 search for a saddle and its ends in our DFT code, with the learned potential PET-MAD choosing the steps, 2 runs (97 atoms): 589 to 4,017 s each on 16 vCPUs (AMD EPYC, Intel Xeon).", "rev-vdW-DF2 relaxation of a slab in our DFT code (84 atoms): 23 s on 16 vCPUs (AMD EPYC).", "rev-vdW-DF2 single point on a slab in our DFT code, with a search for lower electronic states, 3 runs (84 to 97 atoms): 23 to 806 s each on 16 vCPUs (AMD EPYC, Intel Xeon).", "r²SCAN+rVV10 single point on a slab in our DFT code, with a search for lower electronic states, 2 runs (84 to 97 atoms): 89 to 105 s each on 16 vCPUs (AMD EPYC).", "optB88-vdW single point on a slab in our DFT code, with a search for lower electronic states, 2 runs (84 to 97 atoms): 34 to 40 s each on 16 vCPUs (AMD EPYC).", "RPBE single point on a slab in our DFT code, with a search for lower electronic states, 2 runs (84 to 97 atoms): 37 to 62 s each on 16 vCPUs (AMD EPYC, Intel Xeon).", "searches for saddles and their ends with a learned potential, and not DFT (97 atoms): 27 s on one shared H100.", "rev-vdW-DF2 force constants of an adsorbate by finite differences in our DFT code, 3 runs (97 atoms): 289 to 616 s each on 16 vCPUs (AMD EPYC, Intel Xeon)."]}